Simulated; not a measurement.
{"formula": "ScCo3As2", "space_group": "C2/m", "property": "relaxed structure and formation energy", "method": {"name": "r²SCAN", "program": "dft", "known_error": "On magnetic metals in our tests, it missed measured formation enthalpies by 0.08 eV per atom and volumes by 2% on average. Its competing phases and elements may have used any of our builds. Put on one zero, their energies agreed within 0.13 meV per atom in nine of ten, but about one magnetic run in fifty ended in another state."}, "notes": ["A learned potential took the relaxation's first steps, and DFT finished it. No distortion of lower symmetry was looked for, except any that an order of spins or orbitals brings, so the crystal may be unstable against one.", "The hull is built from a list of measured and predicted phases of these elements, in the same method. Most of those were relaxed by a learned potential and then loosely by DFT, which in a few left the potential's cell as it was.", "In our tests the cohesive energies of 22 transition metals missed by 0.4 eV per atom on average, and a compound carries its elements' errors in proportion.", "The states at the Fermi level are averaged over about 0.1 eV.", "A label such as Sc1 counts that element's sites, in the structure's order.", "The formation energy is relative to hcp Sc (ferromagnetic in r²SCAN, unlike the real metal; the moments lower that metal by about 40 meV per Sc atom), ferromagnetic fcc Co (lower in r²SCAN than its usual form) and black As (not its usual form).", "Our list of phases has no other structure of this formula, so none was compared.", "r²SCAN puts the magnetic metals Cr, Fe and Co too low in energy beside many of their compounds, so one that has been made can seem unstable, most of all where that element is among its competing phases. In our tests, the formation energies of CoSb, Co₂P, Zr₂Co, HfCo₂, FeGe, FeSi and Cr₃Si lay about 0.1 to 0.2 eV per atom above measured ones, but those of Pt's alloys with Cr or Fe (CrPt₃, FePt, FePt₃ and Fe₃Pt) lay about as far below.", "r²SCAN can give a metal moments that are too large, or that the real one lacks, and can choose the wrong order."], "caution": "Some of these results are doubtful; see the notes after them.", "values": {"formation_energy_eV_per_atom": -0.496, "energy_above_hull_meV_per_atom": 105, "cohesive_energy_eV_per_atom": 4.49, "band_gap_eV": 0.0, "states_at_fermi_level_per_eV_per_atom": 0.57, "unenhanced_sommerfeld_coefficient_mJ_per_K2_per_mol_of_atoms": 1.33, "density_g_per_cm3": 7.6, "volume_Å3_per_atom": 13.53, "magnetic_order": "ferrimagnetic", "kind_of_order_is_decided_in_this_method": false, "net_moment_μB_per_formula_unit": 0.22, "dimensions_of_bonding": 3, "is_polar": false, "nearest_neighbours_Å": {"Co–As": 2.22, "Sc–As": 2.8, "Sc–Co": 2.83}, "neighbours": {"Sc1": "6 Co (4 at 2.83 and 2 at 2.93 Å), 6 As (2 at 2.85 and 4 at 2.90 Å) and 2 Sc at 3.69 Å [ScAs₆ octahedron, angles 79 to 101°; 4 more Co at 3.39 Å]", "Sc2": "6 As (2 at 2.80, 2 at 2.83 and 2 at 2.95 Å), 11 Co at 2.94 to 3.31 Å and 2 Sc at 3.69 Å [ScAs₆ trigonal prism; 1 more As at 3.74 Å]", "Co1": "4 As (2 at 2.26 and 2 at 2.50 Å), 4 Co at 2.59 Å and 4 Sc at 3.11 Å", "Co2": "4 As (2 at 2.31 and 2 at 2.43 Å), 5 Co (1 at 2.50, 2 at 2.59 and 2 at 2.64 Å) and 3 Sc (1 at 2.93, 1 at 2.94 and 1 at 3.26 Å)", "Co3": "4 As (1 at 2.22, 1 at 2.29 and 2 at 2.34 Å), 5 Co (1 at 2.50, 2 at 2.65 and 2 at 2.70 Å) and 3 Sc (2 at 2.95 and 1 at 3.17 Å) [CoAs₄ tetrahedron, angles 104 to 116°]", "Co4": "4 As (1 at 2.28, 1 at 2.30 and 2 at 2.35 Å), 3 Co (1 at 2.59 and 2 at 2.70 Å) and 5 Sc (2 at 3.04, 1 at 3.31 and 2 at 3.39 Å) [CoAs₄ tetrahedron, angles 103 to 113°]", "Co5": "4 As (1 at 2.28, 2 at 2.37 and 1 at 2.44 Å), 5 Co (1 at 2.59, 2 at 2.64 and 2 at 2.65 Å) and 3 Sc (2 at 2.83 and 1 at 3.25 Å)", "As1": "6 Co at 2.29 to 2.37 Å and 3 Sc (1 at 2.85 and 2 at 2.95 Å)", "As2": "7 Co at 2.22 to 2.43 Å and 2 Sc at 2.80 Å", "As3": "5 Co at 2.28 to 2.50 Å and 4 Sc (2 at 2.83 and 2 at 2.90 Å)"}, "lowest_mixture_of_other_formulas": [{"formula": "Co", "share_of_atoms": 0.417}, {"formula": "ScAs", "space_group": "Fm-3m", "share_of_atoms": 0.333, "formation_energy_eV_per_atom": -1.593, "structure_is_from": "the Materials Project"}, {"formula": "CoAs2", "space_group": "P2_1/c", "share_of_atoms": 0.25, "formation_energy_eV_per_atom": -0.277, "structure_is_from": "the Materials Project"}], "energy_above_that_mixture_meV_per_atom": 105}, "structure": {"cell": {"a": 15.108, "b": 3.685, "c": 9.166, "beta": 107.32}, "sites": [["Sc", "2a", 0, 0, 0], ["Sc", "4i", 0.1567, 0, 0.6954], ["Co", "2d", 0, 0.5, 0.5], ["Co", "4i", 0.0422, 0, 0.3329], ["Co", "4i", 0.2146, 0, 0.3906], ["Co", "4i", 0.3184, 0, 0.0315], ["Co", "4i", 0.3822, 0, 0.7984], ["As", "4i", 0.1962, 0, 0.1332], ["As", "4i", 0.3599, 0, 0.5408], ["As", "4i", 0.459, 0, 0.2149]], "relaxed_in": "r²SCAN", "before_relaxation": {"source": "a calculated one from the Alexandria database", "space_group": "C2/m", "cell": {"a": 15.286, "b": 3.7, "c": 9.199, "beta": 107.41}, "sites": [["Sc", "2a", 0, 0, 0], ["Sc", "4i", 0.157, 0, 0.6984], ["Co", "2d", 0, 0.5, 0.5], ["Co", "4i", 0.042, 0, 0.3319], ["Co", "4i", 0.2145, 0, 0.3916], ["Co", "4i", 0.3188, 0, 0.0333], ["Co", "4i", 0.3819, 0, 0.7968], ["As", "4i", 0.1953, 0, 0.1315], ["As", "4i", 0.3602, 0, 0.5386], ["As", "4i", 0.4586, 0, 0.2151]]}}, "notes_on_the_results": {"notes": ["Another order lies about as low in the rougher runs, and the net moment is small, so the kind of order isn't decided.", "Through its 6 As, Sc1 shares edges with 4 Sc and 10 Co, and corners with 8 Sc (Sc–As–Sc 139 to 153°) and 12 Co. Through its 6 As, Sc2 shares faces with 2 Sc, edges with 1 Sc and 11 Co, and corners with 4 Sc (Sc–As–Sc 139 to 153°) and 14 Co. Through its 4 As, each Co shares edges with 3 to 5 Sc and 3 to 7 Co, and corners with 3 to 6 Sc and 6 to 13 Co (Co–As–Co 102 to 145°).", "The relaxed crystal is itself among the listed phases, one from Alexandria."]}, "run_times": {"relaxation_and_ground_state": ["The learned potential PET-OMat, first guess at the structure, which DFT may not use (18 atoms): 9 s on 4 vCPUs (Intel Xeon).", "r²SCAN single point, 5 runs (spin-polarised): from 2.1 min (36 atoms, 72 k-points, light settings) to 23 min (36 atoms, 75 k-points, light settings) on 16 vCPUs (AMD EPYC), summing to 64 min.", "r²SCAN single point, 3 runs (36 atoms, 72 k-points, spin-polarised, light settings): 7.5 to 11 min each on 32 vCPUs (AMD EPYC), summing to 29 min.", "r²SCAN relaxation, 5 runs: from 27 s (18 atoms, 180 k-points, 7 steps) to 2.1 min (36 atoms, 96 k-points, spin-polarised, 5 steps) on 16 vCPUs (AMD EPYC), summing to 7.0 min.", "r²SCAN single point, 53 runs: from 10 s (18 atoms, 144 k-points, light settings) to 4.6 min (36 atoms, 240 k-points, spin-polarised) on 16 vCPUs (AMD EPYC), summing to 47 min.", "r²SCAN single point, with its SCF unconverged, 2 runs (36 atoms, 72 k-points, spin-polarised, light settings): 9.1 to 12 min each on 16 vCPUs.", "r²SCAN single point with band energies (18 atoms, 480 k-points, bands at 282 k-points, spin-polarised): 2.0 min on 16 vCPUs (AMD EPYC).", "Together these used 53 vCPU-hours."]}}